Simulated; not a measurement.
{"formula": "NdVO4", "space_group": "I4_1/amd", "property": "relaxed structure and ground state", "method": {"name": "vdW-DF-cx", "program": "VASP 6.6.1", "in_general": "The crystal is relaxed with density functional theory in VASP, a plane-wave PAW code, using vdW-DF-cx, a nonlocal van der Waals functional, with spin. DFT starts from a learned potential's guess (PET-MAD or PET-OMat) where that lies near the starting structure, and from the starting structure too where the guess goes far. A few collinear magnetic orders are tried wherever a moment survives, and the relaxation keeps the starting symmetry unless such an order lowers it. All this is at 0 K, for perfectly ordered crystals, without zero-point energy, spin–orbit coupling or a Hubbard U. VASP gives the energies, forces and stresses, and our own optimiser moves the atoms and the cell, with the stress corrected for the finite cutoff.", "caveats": ["Holding 4f in the core can leave false steps in formation energy against La and Lu, which keep it in the valence. We haven't measured them in vdW-DF-cx. A frozen 4f shell overstates the lanthanides' contraction. In our r²SCAN tests against measured cells, insulators' volumes were typically 2% too large with Pr or Nd and 1 to 2% too small with Dy to Tm, against 0.5% too large with Y, La or Lu.", "Our PAW files hold the 4f electrons of Nd in the core, as those of a trivalent ion, so its 4f moments and levels are left out unless a method treats that shell by name."]}, "notes": ["Nd is calculated as trivalent, with its 4f electrons held in the core, so their moment and levels are left out.", "Holding 4f in the core can leave false steps in formation energy against La and Lu, which keep it in the valence. We haven't measured them in vdW-DF-cx. A frozen 4f shell overstates the lanthanides' contraction. In our r²SCAN tests against measured cells, insulators' volumes were typically 2% too large with Pr or Nd and 1 to 2% too small with Dy to Tm, against 0.5% too large with Y, La or Lu."], "values": {"volume_Å3_per_atom": 14.43, "density_g_per_cm3": 4.97, "formation_energy_eV_per_atom": -3.092, "band_gap_eV": 2.96, "least_direct_gap_eV": 2.96, "magnetic_order_without_4f_moments": "none"}, "structure": {"origin_choice": 2, "cell": {"a": 7.347, "c": 6.416}, "sites": [["Nd", "4a", 0, 0.75, 0.125], ["V", "4b", 0, 0.25, 0.375], ["O", "16h", 0, 0.0698, 0.2052]], "relaxed_in": "vdW-DF-cx", "starting_structure": "a measured one from the Crystallography Open Database", "before_relaxation": {"space_group": "I4_1/amd", "origin_choice": 2, "cell": {"a": 7.33, "c": 6.43}, "sites": [["Nd", "4a", 0, 0.75, 0.125], ["V", "4b", 0, 0.25, 0.375], ["O", "16h", 0, 0.06, 0.225]]}}, "measured": ["Measured at an unlisted temperature: a = 7.330 Å and c = 6.430 Å (Milligan and Vernon, Journal of Physical Chemistry 56, 145, 1952; COD 1527827). The relaxed volume is 0.2% larger. In the measured cell, the relaxed fractional coordinates put every atom within 0.15 Å of its measured place."], "notes_on_the_results": {"notes": ["Relaxed NdVO₄: space group I4_1/amd, 12 atoms in the primitive cell, 14.43 Å³ per atom, 4.97 g/cm³", "Neighbours: Nd has 8 O (4 at 2.41 and 4 at 2.50 Å) [distorted NdO₈ triangular dodecahedron]. V has 4 O at 1.71 Å [VO₄ tetrahedron, angles 101 to 114°]. O has 1 V at 1.71 Å and 2 Nd at 2.41 and 2.50 Å. The shortest Nd–V distance is 3.21 Å.", "DFT ends in this structure both from the starting structure and from a learned potential's guess.", "Formation energy: −3.092 eV per atom, from double hcp Nd (space group P6_3/mmc), bcc V (space group Im-3m) and O₂ molecules.", "Magnetism: no moments survive from a start with parallel spins. Nd's 4f moment is left out, since its 4f electrons are held in the core.", "Band gap (vdW-DF-cx): 2.96 eV, direct, at Γ."]}, "run_times": {"this_calculation": ["The learned potential PET-OMat, first guess at the structure, which DFT may not use (12 atoms): 9 s on 4 vCPUs (AMD EPYC).", "VASP, vdW-DF-cx single point, 3 runs (12 atoms): from 26 s (3×3×3 k-mesh, spin-polarised, light settings) to 88 s (5×5×5 k-mesh) on 16 vCPUs, summing to 3.2 min.", "The learned potential PET-OMat, finite-difference Hessian to precondition DFT's relaxation, 2 runs (12 atoms): 8 s each on 4 vCPUs (Intel Xeon).", "VASP, vdW-DF-cx relaxation, 2 runs (12 atoms, 3×3×3 k-mesh): 87 s (3 steps) and 2.4 min (5 steps) on 16 vCPUs.", "VASP, vdW-DF-cx single point with band energies (12 atoms, 45 k-points, bands at 79 k-points): 68 s on 16 vCPUs (AMD EPYC).", "Together these used 2.2 vCPU-hours."]}}